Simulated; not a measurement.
{"film": "amorphous Ga–Zn oxide (Ga:Zn = 1:1)", "defect": "one added H", "method": "Plane-wave PAW DFT in VASP 6.6.1, with the potentials In_d, Ga_d_GW, Zn, O and H, at 450 eV, in a periodic amorphous cell of about 72 metal atoms, made self-consistent at the one k-point (¼, ¼, ¼). Each run begins with a rough one in PBEsol, which in a charged cell gives a BRMIX warning, as it starts from neutral atoms. Every run is a single point at a structure that r²SCAN relaxed in our DFT code, in a cell that a learned potential had quenched. A defect's structure is a minimum from a search about one site. It needn't be the lowest there, nor its charge the stable one. The cell has one defect for about 100 O, and a uniform background cancels any charge. Its O are matched to the perfect film's by the least movement, which also names any vacant site, and a distance from the defect is from the nearest of that site and its H. r²SCAN and LAK are meta-GGAs, and HSE06 is a screened hybrid. A shift is a core electron's binding energy, as XPS sees it, less its element's mean in the perfect cell. An initial-state shift has no hole, and is that of the depth of r²SCAN's 1s level, for the metals too. A shift with the hole comes from the cost in total energy of taking an electron from one atom's O 1s, In 3d, Ga 2p or Zn 2p shell and out of the cell, while the valence electrons relax, without spin, and the atoms and the other core electrons are held. That cost less the 1s level's depth is set against its mean over eight O, or two atoms of that metal, drawn at random from the perfect cell, and the difference is added to the initial-state shift. A defect's cell is aligned with the perfect one on the levels of the half of the atoms that lie furthest from the defect. The atoms described are any hydroxyl's O, the nearest metal to any H on metal and, where electrons are trapped, the nearby metal or pair of metals whose spheres gain most s electrons in r²SCAN. Beside an H, those must also match the metals that hold the electrons in our DFT code. If that leaves no O or no metal, the most changed one is added, which is that within 4 Å whose 1s level the defect moves most, up or down. In, Ga and Zn count as bonded to O within 2.65, 2.35 and 2.5 Å, and to H within 2.45, 2.2 and 2.25, and H to O within 1.3.", "film's_making": "The film is modelled by 8 cubic, periodic and stoichiometric cells of 162 atoms, with no surface and no hydrogen of their own. A learned potential cooled each from a melt, at 10 K/ps from 1,900 to 700 K, at no pressure. r²SCAN relaxed the cells to zero pressure, though a cube keeps a shear stress of about 1 GPa, and aged them: it put a vacancy (neutral, and +2) or a proton at each O, or a hydride beside each metal atom, relaxed, undid that and relaxed again, and kept any form that was over 0.04 eV lower with no O–O or metal–metal bond. A wider search can still find lower ones. A sputtered or ALD film isn't made so, and its structure may differ.", "known_errors": "An initial-state shift can have the wrong sign beside a defect: in our first 450 or so defects, r²SCAN's hole added 0.4 to 1.0 eV at a hydroxyl, and took 0.3 to 1.0 eV from a metal with trapped electrons, 0.2 ± 0.1 from a hydride's metal and 0.1 ± 0.2 from an O beside a vacancy. Beside a charged defect that was alone, with no free carriers, the shifts would be roughly 0.2 eV higher for each positive charge and lower for each negative one, which can be 100% of them, and that isn't added. The few drawn atoms leave the zero of the shifts with a hole unsure by about 0.04 eV, or 8% of a shift of 0.5 eV. In five defects' cells, a cutoff of 600 eV or four k-points moved r²SCAN's shifts by at most 0.01 eV, or 2% of their mean size. Between gases, such shifts were within about 5% of those of PySCF with all electrons, though each metal had only two or three gases. No larger cell was tried, and no second code has repeated a film.", "lab_check": "Against hydroxyls' measured O 1s shifts in eight crystalline hydroxides and oxyhydroxides, r²SCAN's were 14% (0.16 eV) off on average, mostly too small, which passes our bar of 25%. LAK's and HSE06's were 12% off. In amorphous InGaZnO₄, ZnGa₂O₄ and ZnAl₂O₄, seven separations of O 1s from a metal's line, less the same in that metal's own oxide, were 92% (0.23 eV) off in r²SCAN, which misses that bar, though the sources themselves scatter by 0.1 to 0.3 eV. The shifts of metal–metal bonds in GaSe and InSe had the right sign and were 33% too small, but are too few for a test. No shift at a vacancy or a hydride was checked.", "series": "XPS shifts: added H atoms in amorphous Ga–Zn oxide (Ga:Zn = 1:1)", "cell": {"name": "cell 3, site 80", "atoms_with_no_defect": "Ga36 Zn36 O90", "side_Å": 12.71, "film's_density_g/cm³": 5.17}, "charge": "−1", "hydrogen_is": "H on metal", "atoms_within_4_Å_of_the_defect_or_described_below,_by_their_numbers_in_this_cell,_xyz_in_Å": "H 162: 0.00 0.00 0.00; Zn 62: -1.25 0.74 -0.86; Zn 66: 1.38 1.01 -0.13; O 116: -1.49 -1.69 1.10; O 151: -0.06 2.55 -0.30; O 101: 2.08 0.01 -1.61; O 119: -1.16 -1.20 -2.19; Zn 55: 0.67 -0.69 -2.65; O 136: 0.27 1.55 2.53; O 145: -2.91 0.79 0.21; Zn 39: -1.47 -2.62 -0.64; Ga 18: -2.80 -0.47 1.53; Ga 32: -0.31 2.95 1.48; O 142: -1.36 1.87 -2.42; O 80: 0.44 -3.28 -0.68; O 128: 2.75 1.89 0.97; Ga 30: -0.88 -2.37 2.68; Zn 63: -0.29 0.32 3.86; O 147: -2.11 -0.16 3.28; Zn 37: 2.11 1.75 2.89", "about_this_form": ["This form came from a search for H on metal, which usually isn't the lowest at this charge: in r²SCAN a hydroxyl beside a metal–metal bond is often lower."], "atoms": [{"line": "O 1s of atom 151", "is": "the most changed O within 4 Å", "neighbours_(and_how_many_O_each_metal_has)": "Ga at 1.84 Å (4 O), Ga at 1.93 Å (5 O), Zn at 2.12 Å (3 O), Zn at 2.23 Å (4 O)", "from_the_defect_Å": 2.57, "in_the_perfect_film": "Ga at 1.88 Å (4 O), Zn at 1.97 Å (3 O), Ga at 2.12 Å (5 O), Zn at 2.16 Å (4 O)", "moved_from_there_Å": 0.31, "initial-state_shift_in_r²SCAN_eV": -0.31, "of_which_the_change_from_the_perfect_film_eV": -0.78, "shift_with_the_hole_eV": {"r²SCAN": -0.45, "LAK": -0.46, "HSE06": -0.47}}, {"line": "Zn 2p of atom 62", "is": "the nearest metal to an H on metal", "neighbours": "O at 1.93, 1.98, 2.23 and 2.36 Å; H at 1.69 Å; nearest metal Zn at 2.74 Å", "from_the_defect_Å": 1.69, "in_the_perfect_film": "O at 1.90, 1.90, 2.09 and 2.16 Å; nearest metal Zn at 3.08 Å", "moved_from_there_Å": 0.29, "initial-state_shift_in_r²SCAN_eV": 0.2, "of_which_the_change_from_the_perfect_film_eV": -0.17, "shift_with_the_hole_eV": {"r²SCAN": 0.02, "LAK": 0.03, "HSE06": -0.02}}], "other_atoms_within_4_Å": {"columns": "the atom (and its neighbours), its distance from the defect in Å, its initial-state shift in r²SCAN, and the change in that from the perfect film, in eV", "rows": ["Zn 66 (3 O and 1 H, was 3 O) 1.71 0.28 -0.34", "O 116 (Ga2Zn) 2.50 -0.07 -0.20", "O 101 (GaZn2) 2.62 -0.86 -0.47", "O 119 (GaZn3) 2.76 0.26 -0.46", "Zn 55 (4 O) 2.82 -0.07 -0.10", "O 136 (GaZn2) 2.98 -0.28 -0.07", "O 145 (GaZn3, was GaZn2) 3.02 -0.01 -0.07", "Zn 39 (5 O) 3.07 -0.11 -0.12", "Ga 18 (4 O) 3.22 0.01 -0.02", "Ga 32 (4 O) 3.31 -0.50 -0.21", "O 142 (Ga2Zn) 3.35 -0.45 -0.25", "O 80 (Ga2Zn) 3.38 0.01 -0.02", "O 128 (GaZn3) 3.48 0.18 -0.11", "Ga 30 (4 O) 3.68 0.23 0.01", "Zn 63 (4 O) 3.88 0.34 0.02", "O 147 (Ga2Zn) 3.90 0.20 -0.01", "Zn 37 (4 O) 3.98 0.03 -0.01"]}, "initial-state_shifts_in_r²SCAN_of_the_cell's_90_O": {"mean_change_from_the_perfect_film_of_the_10_within_4_Å_eV": -0.24, "greatest_eV": {"here": 1.12, "at_the_same_sites_in_the_perfect_film": 1.06}, "number_over_+0.8_eV": {"here": 4, "at_the_same_sites_in_the_perfect_film": 5}}, "rough_addition_to_the_shifts_beside_the_defect_if_it_were_alone,_with_no_background_or_free_carriers,_as_a_point_charge_in_the_film's_calculated_static_permittivity_eV": -0.24, "mean_seconds_for_one_hole_on_16_vCPUs,_with_the_last_two_starting_from_r²SCAN's_orbitals": {"the start in PBEsol": 272, "r²SCAN": 338, "LAK": 334, "HSE06": 2852}, "run_times": ["r²SCAN ground state, with core levels and field gradients, in VASP, 2 runs (162 to 163 atoms): 385 to 614 s each on 16 vCPUs (AMD EPYC, Intel Xeon).", "single points with a core hole in r²SCAN, then LAK, then HSE06, in VASP, 2 runs (163 atoms): 3,269 to 4,328 s each on 16 vCPUs (AMD EPYC, Intel Xeon).", "LAK ground state, with core levels and field gradients, in VASP (163 atoms): 675 s on 16 vCPUs (Intel Xeon).", "HSE06 ground state, with core levels and field gradients, in VASP (163 atoms): 3,314 s on 16 vCPUs (AMD EPYC)."]}